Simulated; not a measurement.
{"formula": "CuAu3", "space_group": "Pm-3m", "property": "plasma frequency and Fermi velocity", "method": {"name": "r²SCAN", "program": "The DFT code and BoltzTraP2 26.3.1", "known_error": "In our tests on 28 metals, its plasma frequencies missed the measured ones by 13% in the median and were mostly too high, most of all in the magnets Fe and FeSn, at 1.7 and 2.6 times the measured."}, "notes": ["BoltzTraP2 interpolated the bands from 1785 irreducible k-points. The sums over the Fermi surface are at 300 K, without spin–orbit coupling. The plasma frequency is Drude's, unscreened. All electrons are taken to have one mean free path λ, which isn't calculated. Correlations that make electrons heavier are left out.", "The remaining notes are on the crystal's structure and ground state.", "A real form can lie above another if it is made at high pressure or temperature. DFT can also misrank two forms, as r²SCAN puts rutile above anatase, and hcp Co above bcc."], "caution": "The crystal's structure or ground state is in some doubt; see the notes after the results.", "values": {"plasma_frequency_eV": 7.57, "rms_fermi_velocity_1e5_m_per_s": 11.2, "resistivity_times_mean_free_path_1e-16_ohm_m2": 10.2}, "structure": {"cell": {"a": 4.01}, "sites": [["Cu", "1a", 0, 0, 0], ["Au", "3c", 0, 0.5, 0.5]], "relaxed_in": "r²SCAN", "starting_structure": "a measured one from the Crystallography Open Database"}, "ground_state": {"method": "r²SCAN", "program": "dft", "energy_above_hull_meV_per_atom": 13, "magnetic_order": "none"}, "notes_on_the_results": {"notes": ["The remaining notes are on the crystal's structure and ground state.", "Another structure of this formula, one from Alexandria in space group P4/mmm, lies 10 meV per atom below the crystal."]}, "run_times": {"this_property": ["r²SCAN single point with band energies, 8 runs (4 atoms, 686 k-points): from 3 s (bands at 55 k-points) to 14 s (bands at 320 k-points) on 4 vCPUs, summing to 62 s.", "r²SCAN single point with band energies (4 atoms, 686 k-points, bands at 1,785 k-points): 17 s on 16 vCPUs (AMD EPYC).", "BoltzTraP2, band interpolation and Boltzmann transport, 5 runs (4 atoms, 3 bands): from 8 s (55 irreducible k-points) to 56 s (1,785 irreducible k-points) on 4 vCPUs (AMD EPYC), summing to 95 s.", "Together these used 15 vCPU-minutes."]}}